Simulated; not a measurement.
{"property": "core-level binding energies and their shifts (XPS)", "surface": "bare Rh(111)", "species": "HCHO (formaldehyde), adsorbed whole. Its C is bonded to 1 Rh of the surface; its O is bonded to 2 Rh of the surface.", "structure_from": "r²SCAN+rVV10 in our DFT code relaxed it, after a search with a learned potential. It's the lowest structure found in which the adsorbate stays whole, and its reactions, which may lead lower, weren't searched for. In that functional it lies at -1.38 eV from the clean slab and the free adsorbate.", "series": ["Core levels after adsorption of HCHO on the close-packed faces of bare metals, changing the metal"], "slab": "The slab was cut from the bulk crystal, with 4 atomic layers. The lowest 2 are held at the bulk's places. Here its cell has 64 Rh, C, O and 2 H in all, on 0.99 nm², which makes 1.01 of the added species per nm².", "definition": "A binding energy is the energy that takes one electron out of that atom's core shell, with the other electrons relaxed and the nuclei held, as in the main line of an X-ray photoelectron spectrum (XPS). It counts from the Fermi level. For a shift from a gas, the clean face's work function is added. A shift is this line less the other, so that a positive one is a higher binding energy. Its initial-state part is the change in the depth of the shell's Kohn–Sham level without a hole, and its final-state part is the rest, which is negative where the hole is better screened. Satellites, multiplets and vibrations are left out.", "method": "Plane-wave PAW DFT in VASP 6.6.1, in r²SCAN, RPBE and PBEsol, all on that one structure, with a cutoff of 450 eV, real-space projectors, Gaussian smearing of 0.15 eV, a Γ-centred 3×3 mesh, and the Coulomb kernel cut off across the vacuum. The PAW files are Rh, C, O and H. Each energy is the difference of two self-consistent total energies, with and without the hole (ΔSCF). The hole is spherical and has no spin, and the rest of the core is frozen. The runs have no spin. The electron goes to the Fermi level. Our own classical correction, for a charge and its mirror image with the calculated dipole, takes out the repulsion of the hole's periodic images. Charges are Bader's, from critic2, and count the hole's own. They're only a rough guide to a shift, since a hole makes its atom's basin swell, and the border between two atoms of one element moves easily. So a species' gain of Bader electrons overstates what the hole draws from the slab, most of all where its atom is bonded to the surface. A bond here is a distance within about 0.4 Å of the sum of two covalent radii.", "scale": "The calculation gives only differences, so each functional is made to match one measured line of each element, which no shift depends on: O 1s at 539.9 eV in H2O gas (as given by Ozaki et al., 2016); C 1s at 290.84 eV in CH4 gas (as given by Wang and Chong, 2025); Rh 3d5/2 at 307.2 eV from the Fermi level in rhodium (as given by the X-Ray Data Booklet).", "known_errors": "Our lab check was on faces of metals, clean and with atoms or small molecules. r²SCAN missed 19 measured shifts of the substrate's own top atoms by 0.07 eV on average, or 20% of their mean size (RPBE by 0.06 eV and PBEsol by 0.06 eV), and by 0.1 at most, and had the right sign in 15 of the 15 of 0.2 eV or more. It missed 34 binding energies by 0.20 eV on average, or 0.05% (RPBE by 0.26 eV and PBEsol by 0.27 eV), and by 0.7 at most. In a change of those from one species or surface to another it missed by 0.29 eV, or 23% of the changes' mean size. That met our own marks. On the molecules by which we chose the PAW files, r²SCAN's shifts differed on average from those of all-electron PySCF, whose whole core relaxes, by 0.03 eV for O (2%; 8 molecules; 0.05 eV in the final-state part alone) and 0.05 eV for C (1%; 10 molecules; 0.03 eV in the final-state part alone). No all-electron calculation has tested the frozen core of Rh. In tests on Al, Cu or Ru, a line moved by 0.02 eV on average and 0.07 at most with the holes twice as far apart, at the same coverage (6 holes, in PBEsol); by 0.01 eV on average and 0.02 at most with a finer k-mesh (6 holes, in PBEsol); by 0.04 eV on average and 0.14 at most with a cutoff of 600 eV and exact projectors (6 holes, in r²SCAN). At the top of a tall species the holes' distance moved one by 0.11 eV. No thicker slab of a metal was tested. No shift of a surface species from a free molecule was checked against measurements, and such a one also has the error of the face's vacuum level. The lines are for this coverage, and include the field of the species in the other cells. In three PBEsol tests outside metals, a quarter of the coverage moved a line by 0.14 to 0.37 eV, or 14 to 27% of the species' change to the vacuum level. A line also depends on its structure: bonds 0.02 Å shorter moved one molecule's Hf 4f by 0.22 eV.", "substrate": {"about": "Its own lines are of a hole in a supercell of 64 atoms of the bulk crystal, at the slab's calculated lattice. The scales' crystals have lattices of their own, so even a pure metal's line can differ a little from the one that sets its scale.", "binding_energy_eV": {"Rh 3d5/2": {"r²SCAN": 307.22, "RPBE": 307.22, "PBEsol": 307.22}}, "clean_face's_work_function_eV": {"r²SCAN": 5.14, "RPBE": 4.97, "PBEsol": 5.29}, "work_function_with_the_species_in_r²SCAN_eV": 4.98}, "lines": [{"line": "O 1s", "atom": "O1", "which_is": "O in HCHO, bonded to C, and to 2 Rh of the surface", "atoms_like_it_with_itself": 1, "bond_lengths_ang": {"C": [1.38], "surface Rh": [2.12, 2.12]}, "height_over_the_clean_face's_outermost_heavy_atom_ang": 1.7, "binding_energy_eV": {"r²SCAN": 530.46, "RPBE": 530.56, "PBEsol": 530.75}, "shifts": [{"from": "free HCHO's O bonded to C", "eV": {"r²SCAN": -3.85, "RPBE": -3.93, "PBEsol": -3.57}, "initial-state_part_in_r²SCAN_eV": 1.27, "final-state_part_in_r²SCAN_eV": -5.12}], "in_r²SCAN": {"bader_charge_without_and_with_the_hole_e": [-0.98, -0.69], "species'_gain_of_bader_electrons_with_the_hole": 0.77, "correction_for_the_hole's_images_already_included_eV": 0.0}}, {"line": "C 1s", "atom": "C2", "which_is": "C in HCHO, bonded to 2 H and O, and to Rh of the surface", "atoms_like_it_with_itself": 1, "bond_lengths_ang": {"H": [1.1, 1.1], "O": [1.38], "surface Rh": [2.06]}, "height_over_the_clean_face's_outermost_heavy_atom_ang": 2.0, "binding_energy_eV": {"r²SCAN": 284.33, "RPBE": 284.39, "PBEsol": 284.45}, "shifts": [{"from": "free HCHO's C bonded to 2 H and O", "eV": {"r²SCAN": -5.17, "RPBE": -5.11, "PBEsol": -4.85}, "initial-state_part_in_r²SCAN_eV": -0.53, "final-state_part_in_r²SCAN_eV": -4.64}], "in_r²SCAN": {"bader_charge_without_and_with_the_hole_e": [0.41, -0.5], "species'_gain_of_bader_electrons_with_the_hole": 0.84, "correction_for_the_hole's_images_already_included_eV": -0.01}}, {"line": "Rh 3d5/2", "atom": "Rh3", "which_is": "surface Rh bonded to 9 Rh, and to C of the species", "atoms_like_it_with_itself": 1, "bond_lengths_ang": {"Rh": "2.65 to 2.74", "species C": [2.06]}, "height_over_the_clean_face's_outermost_heavy_atom_ang": 0.1, "binding_energy_eV": {"r²SCAN": 307.0, "RPBE": 306.99, "PBEsol": 306.96}, "shifts": [{"from": "the substrate's own line", "eV": {"r²SCAN": -0.22, "RPBE": -0.23, "PBEsol": -0.25}, "initial-state_part_in_r²SCAN_eV": -0.47, "final-state_part_in_r²SCAN_eV": 0.25}], "in_r²SCAN": {"bader_charge_without_and_with_the_hole_e": [0.04, -0.09], "correction_for_the_hole's_images_already_included_eV": 0.0}}, {"line": "Rh 3d5/2", "atom": "Rh4", "which_is": "surface Rh bonded to 9 Rh, and to O of the species", "atoms_like_it_with_itself": 2, "bond_lengths_ang": {"Rh": "2.65 to 2.74", "species O": [2.12]}, "height_over_the_clean_face's_outermost_heavy_atom_ang": 0.1, "binding_energy_eV": {"r²SCAN": 307.02, "RPBE": 306.99, "PBEsol": 307.0}, "shifts": [{"from": "the substrate's own line", "eV": {"r²SCAN": -0.2, "RPBE": -0.23, "PBEsol": -0.22}, "initial-state_part_in_r²SCAN_eV": -0.28, "final-state_part_in_r²SCAN_eV": 0.08}], "in_r²SCAN": {"bader_charge_without_and_with_the_hole_e": [0.14, 0.01], "correction_for_the_hole's_images_already_included_eV": 0.0}}], "agreement_of_the_functionals": {"shifts_whose_sign_they_agree_on": 4, "shifts_whose_sign_they_disagree_on": 0, "their_mean_span": "0.18 eV, or 8% of the shifts' mean size"}, "clean_face's_top_atoms'_binding_energies_in_r²SCAN_eV": ["Rh bonded to 9 Rh, 0.0 Å deep: 306.79", "Rh bonded to 12 Rh, 2.2 Å deep: 307.41"], "structure": {"about": "In Å, with z along the outward normal. The atoms with lines are numbered, and the rest of the species and the slab's nearest atoms follow.", "cell_ang": [[10.714, 0.0, 0.0], [-5.357, 9.279, 0.0], [0.0, 0.0, 19.0]], "atoms": ["O1 0.00 0.00 0.00", "C2 -0.01 -1.35 0.28", "Rh3 0.00 -2.16 -1.62", "Rh4 -1.33 0.24 -1.63", "H 0.90 -1.67 0.80", "H -0.93 -1.66 0.80", "Rh 1.33 0.23 -1.64", "Rh -2.65 0.95 -3.82", "Rh 1.34 -4.44 -1.71", "Rh -1.34 -4.44 -1.71", "Rh -2.69 2.54 -1.71", "Rh 0.00 2.57 -1.72", "Rh -4.02 0.20 -1.70", "Rh 0.00 0.96 -3.87", "Rh 2.70 -2.13 -1.70", "Rh -2.70 -2.13 -1.71", "Rh 0.00 -3.68 -3.87", "Rh -1.33 -1.36 -3.85", "Rh 1.33 -1.36 -3.85"]}, "run_times": ["the ground state of a slab in VASP, in PBEsol and then RPBE and then r²SCAN (68 atoms): 2,925 s on 16 vCPUs (AMD EPYC).", "a core hole of a slab in VASP, in PBEsol and then RPBE and then r²SCAN, 4 runs (68 atoms): 1,636 to 2,471 s each on 16 vCPUs (AMD EPYC, Intel Xeon)."]}